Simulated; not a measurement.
{"formula": "AgZn2Al", "space_group": "R-3m", "property": "optical response and colour of a metal", "method": {"name": "r²SCAN", "program": "dft", "known_error": "In our tests on 21 metals, its reflectance near 633 nm missed the measured one by 4 percentage points in the median, but by 19 to 28 in copper, TiN and AuAl₂, and in an earlier test by 38 in VN."}, "notes": ["The spectrum is that of independent particles, without local fields or spin–orbit coupling. The free electrons' damping isn't calculated, but taken as 0.1 eV. The transitions between bands are smeared by 0.1 eV, and their lifetimes, which would smooth peaks and dips, are left out.", "A reflectance is a flat surface's at normal incidence, and the colour is that of its mirror reflection in daylight. They and ε are means over polarisations. The film is free-standing and has that mean ε, and the sunlight is AM1.5G. The sphere is far smaller than the wavelength, and a value for a range is a mean over photon energy.", "r²SCAN puts the filled d bands of Ag too high, so any transitions from them begin too low, in a true metal by some tenths of an eV.", "The lowest plasmon is taken as the first energy at which ε₁ rises through zero with an ε₂ under 2, or under 5 if that zero is sharp. The strongest peak of energy loss can lie far higher. Over 8 eV ε₁ often grazes zero, so the plasmon can be many eV wide, and another zero could have counted. Its energy hasn't been tested against measurement."], "values": {"unscreened_plasma_energy_of_free_electrons_eV": 8.27, "least_unscreened_plasma_energy_over_polarisations_eV": 7.5, "polarisation_of_plasmon_and_onset": "across c", "lowest_plasmon_eV": 11.21, "interband_onset_eV": null, "reflectance_percent": {"450 nm": 80, "550 nm": 82, "633 nm": 82, "650 nm": 81}, "permittivity_at_633_nm": {"ε1": -31, "ε2": 27}, "interband_ε2": {"0.5 eV": 90, "0.75 eV": 67, "1 eV": 67, "1.25 eV": 46, "1.5 eV": 36, "2 eV": 25, "3 eV": 10, "5 eV": 2.2}, "plasmonic_quality_−ε1/ε2_at_633_nm": 1.2, "colour_CIELAB": {"L*": 93, "a*": -1, "b*": 1, "C*": 1}, "sunlight_absorbed_by_an_opaque_piece_percent": 18, "daylight_through_a_10_nm_film_percent": 14, "width_of_hyperbolic_range_eV": 0.0, "absorption_of_a_small_sphere_in_water_um2_per_um3": {"400 to 700 nm": 6.4, "700 to 1350 nm": 1.9}, "mean_interband_ε2_from_800_to_2500_nm": 60}, "structure": {"cell": {"a": 2.874, "c": 25.985}, "sites": [["Ag", "3a", 0, 0, 0], ["Zn", "6c", 0, 0, 0.2492], ["Al", "3b", 0, 0, 0.5]], "relaxed_in": "r²SCAN", "starting_structure": "a calculated one from the Alexandria database"}, "ground_state": {"method": "r²SCAN", "program": "dft", "energy_above_hull_meV_per_atom": 38, "magnetic_order": "none"}, "notes_on_the_results": {"notes": ["The free electrons' plasma energy is 8.27 eV (8.6 across c and 7.5 along c). The plasmon is given for light polarised across c, where the crystal conducts best. With the transitions between bands, the lowest plasmon lies at 11.21 eV, where that polarisation's ε₁ rises through zero and ε₂, with the free electrons' part, is 0.97.", "For light polarised across c, the ε₂ of the transitions between bands is already over 1 at 0.3 eV, the lowest energy that is looked at, so no onset is given. A clear window, in which it stays under 1 just above the plasmon, is looked for only where the plasmon lies under 5 eV.", "At 633 nm, by axis, ε is −39 + 21i across c and −16 + 38i along c. Depending on the polarisation, it reflects 87% across c and 71% along c, a contrast of 15 points by the unrounded values.", "The absorption of a small sphere of it in water has no strong, clear peak between 0.5 and 5 eV, but rises to 130 μm² per μm³ by 5 eV. The sphere's plasmon needs ε₁ near −3.5 and a small ε₂."]}, "run_times": {"this_property": ["r²SCAN single point with independent-particle optics (4 atoms, 1,024 k-points, 44 bands, k·p interpolation between the k-points): 33 s on 4 vCPUs (AMD EPYC)."]}}